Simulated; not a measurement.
{"formula": "Sr4Ti3MoO12", "space_group": "C2/m", "property": "magnetic ground state among collinear orders", "method": {"name": "r²SCAN+U (U = 1.4 eV on Ti and 2.7 eV on Mo)", "program": "dft", "known_error": "On oxides and halides with a U in our tests, it told rightly whether a magnet has a net moment or is an antiferromagnet in 158 of 184, missed measured ordered moments by 0.3 μB on average, and gave an order to 10 of 11 that really have none. Its competing phases and elements may have used any of our builds. Put on one zero, their energies agreed within 0.13 meV per atom in nine of ten, but about one magnetic run in fifty ended in another state."}, "notes": ["The moments are spins alone, and a site's is that within a sphere whose radius is about 0.4 of its atom's shortest bond. That holds only a third to three quarters of a 4d or 5d ion's spin.", "The gap in r²SCAN+U may be too narrow, but a U on Mo or W can also open a gap in a crystal that is really a metal.", "With a U, an order of the d orbitals can distort a crystal far more than it really does."], "caution": "Some of these results are doubtful; see the notes after them.", "values": {"magnetic_order": "antiferromagnetic", "kind_of_order_is_decided_in_this_method": true, "net_moment_μB_per_formula_unit": 0.0, "site_moments_μB": {"Mo": [1.0, -1.0]}, "list_of_orders": [{"order": "the ground state's order (spins opposed in half of the Mo–Mo pairs at 6.82 Å)", "energy_meV_per_magnetic_atom": -8.7}, {"order": "parallel spins", "energy_meV_per_magnetic_atom": 0}, {"order": "spins opposed in all of the Mo–Mo pairs at 6.82 Å", "energy_meV_per_magnetic_atom": 0.2}, {"order": "no moments", "energy_meV_per_magnetic_atom": 1083}]}, "structure": {"cell": {"a": 7.919, "b": 11.104, "c": 6.819, "beta": 125.48}, "sites": [["Sr", "2a", 0, 0, 0], ["Sr", "2b", 0, 0.5, 0], ["Sr", "4f", 0.25, 0.25, 0.5], ["Ti", "2c", 0, 0, 0.5], ["Ti", "4e", 0.25, 0.25, 0], ["Mo", "2d", 0, 0.5, 0.5], ["O", "4g", 0, 0.2405, 0], ["O", "4i", 0.2317, 0, 0.4801], ["O", "8j", 0.1159, 0.3739, 0.7519], ["O", "8j", 0.1356, 0.1261, 0.7519]], "relaxed_in": "r²SCAN+U (U = 1.4 eV on Ti and 2.7 eV on Mo)", "starting_structure": "a calculated one from the Alexandria database"}, "ground_state": {"method": "r²SCAN+U", "program": "dft", "energy_above_hull_meV_per_atom": 7}, "notes_on_the_results": {"notes": ["By their coarse meshes of k-points, the list's energies can be several meV off.", "The crystal's relaxation began in space group Im-3m with 20 atoms in the primitive cell, and didn't keep that symmetry.", "Spins are opposed in half of the Mo–Mo pairs at 6.82 Å and in half at 7.85 Å. The spins form alternating (−1 1 1) layers, 5.6 Å apart. In the usual cubic axes of the undistorted crystal, they are (110) layers. With its spins parallel, the net moment is 2.00 μB per formula unit, which counts the spin outside the spheres too.", "This is the lowest state found from seven collinear starts. The list's distances and energies, per Mo, are from rougher runs with fewer k-points, on the structure relaxed from parallel spins. With the two compared states relaxed and with the full k-points, this state lies 8.7 meV per Mo below parallel spins. In the list, the state at +1083 is a metal.", "The electrons with a U may settle in several states, and this is the lowest that a search found in this cell. The orbitals with a U have less symmetry than the starting structure, and the atoms were free to follow. A run that starts from free atoms' orbitals, with high parallel spins, ends instead in a metal. That lies 12 meV per atom above the lowest state that a search of the orbitals finds, with both on a starting guess that a learned potential had relaxed and DFT hadn't."]}}